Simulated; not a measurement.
{"material": "amorphous Al₇₄B₂₆ oxide", "nominal_atomic_percent": {"Al": 29.6, "B": 10.4, "O": 60.0}, "how_its_cells_were_made": "The learned potential PET-MAD-S 1.6 cooled 6 melts of about 100 atoms (starting temperature 3400 to 3700 K) at 93 to 100 K/ps, with its pressure corrected to DFT's, to 45% of their starting temperature, and then to 300 K in a few ps. VASP, in r²SCAN+rVV10 without spin, then relaxed each glass's atoms and volume at 0 K. Springs kept the hot anions from pairing. So fast a quench leaves more disorder than a real glass has, and the composition may really crystallise or unmix.", "cell": "Number 3 of 6. One cell's values scatter about the glass's.", "atoms_in_the_cell": {"Al": 30, "B": 10, "O": 60}, "structure": {"method": "A learned potential's quench, last relaxed in r²SCAN+rVV10 by our DFT code.", "cubic_cell_side_angstrom": 10.13, "positions_angstrom": {"Al": [[8.38, 9.94, 7.17], [4.36, 3.11, 1.37], [2.93, 6.51, 7.32], [0.74, 3.92, 3.25], [2.99, 8.68, 4.79], [3.46, 0.45, 1.84], [9.65, 4.99, 6.15], [5.85, 9.48, 2.94], [5.83, 4.63, 3.41], [4.66, 2.33, 7.12], [3.14, 5.56, 4.3], [4.66, 4.21, 9.03], [8.81, 5.82, 3.58], [8.85, 8.53, 2.09], [9.31, 2.69, 7.6], [8.24, 7.19, 6.59], [8.37, 6.53, 9.71], [5.34, 10.1, 6.07], [6.46, 1.45, 0.54], [5.4, 7.22, 5.4], [2.13, 2.05, 9.49], [3.15, 8.88, 9.24], [6.48, 6.59, 1.47], [6.82, 4.7, 6.44], [3.66, 7.93, 2.12], [2.2, 3.84, 6.99], [0.31, 7.72, 8.11], [8.52, 1.12, 3.04], [5.59, 7.06, 8.49], [9.96, 8.71, 4.71]], "B": [[3.86, 5.59, 1.09], [6.54, 2.38, 4.84], [2.8, 1.34, 5.38], [9.13, 1.84, 0.25], [0.82, 1.11, 3.58], [0.98, 5.38, 9.3], [0.65, 0.36, 1.34], [9.67, 4.64, 0.76], [5.79, 9.94, 8.44], [0.96, 0.41, 8.28]], "O": [[8.63, 8.75, 5.87], [3.61, 4.44, 0.39], [5.5, 7.96, 2.07], [0.23, 6.54, 9.49], [1.84, 5.25, 8.26], [2.99, 7.21, 3.65], [7.24, 1.72, 3.95], [5.79, 8.87, 4.76], [6.49, 6.33, 9.77], [9.86, 0.15, 3.84], [4.28, 5.92, 8.37], [9.83, 4.82, 2.09], [0.71, 4.29, 10.12], [7.64, 9.64, 2.7], [5.33, 0.72, 1.78], [2.14, 7.85, 8.22], [3.88, 7.69, 6.16], [10.04, 6.63, 6.72], [5.57, 3.83, 7.48], [8.46, 7.66, 8.32], [2.4, 4.36, 3.29], [7.24, 5.57, 2.81], [8.0, 5.94, 5.32], [1.58, 0.54, 2.36], [0.01, 9.58, 8.02], [0.38, 1.49, 0.52], [0.5, 3.63, 6.71], [6.6, 3.76, 4.93], [3.55, 0.18, 5.57], [3.81, 9.49, 3.22], [4.98, 5.73, 4.55], [5.58, 2.94, 0.05], [5.71, 1.7, 5.72], [8.1, 7.39, 1.09], [6.61, 0.24, 9.46], [3.14, 6.68, 0.97], [3.18, 9.16, 0.82], [6.6, 9.49, 7.26], [4.89, 8.66, 8.79], [3.18, 2.48, 6.07], [5.03, 5.51, 1.85], [10.05, 9.4, 1.17], [0.81, 1.76, 8.16], [8.34, 4.27, 7.19], [10.01, 4.83, 4.46], [9.42, 7.54, 3.46], [4.81, 0.71, 7.82], [1.38, 8.68, 5.34], [1.73, 1.43, 4.6], [3.28, 3.05, 8.4], [8.72, 2.37, 9.26], [6.38, 6.66, 6.88], [3.11, 1.93, 0.85], [8.53, 4.88, 0.12], [2.72, 5.26, 6.01], [8.19, 1.63, 1.27], [4.99, 3.19, 2.95], [0.03, 2.27, 3.14], [2.18, 0.23, 8.92], [8.57, 1.42, 6.71]]}}, "density": {"method": "The volume that VASP's r²SCAN+rVV10 gave after the learned potential's quench.", "known_error": "It was 4% from the measured density (root mean square) in 45 oxide glasses and dense films.", "g_per_cm3": 3.0}, "thermal_conductivity": {"method": "Calculated by the harmonic theory of Allen and Feldman, in r²SCAN+rVV10 without spin, by our plane-wave PAW DFT code. That relaxed the cell's atoms again at its volume, to 0.003 eV/Å, and found its force constants by perturbation theory, at 500 eV and Γ. They were interpolated to 4×4×4 wavevectors, with the long-ranged forces of the Born charges. A mode's diffusivity sums its couplings to the others by the heat flux, and we gave that sum's delta function a Gaussian's standard deviation of 1.6 meV, which is four spacings of the lower half of the modes. The modes have Bose–Einstein statistics, and the structure is frozen at every temperature. Anharmonicity, the long free paths of sound waves, any electrons' heat and a film's interfaces are left out.", "known_error": "It usually reads low, and it failed its check on films. For about 55 bulk oxide glasses at room temperature, it gave a median 0.8 of the measured value, and 0.65 to 1.1 for eight in ten. About a quarter of those were measured as diffusivities, which we multiplied by our own heat capacities. For 19 oxide and nitride films the median was 0.8 too, but that range was 0.5 to 1.6, and it predicted the changes between one laboratory's films no better than assuming none. In–Zn and In–Ga–Zn oxides read 0.45 to 0.75, and no oxide of Hf or Zr could be checked. Other temperatures are nearly unchecked, and the cold values can be much lower still, as Si₃N₄'s was at 100 K.", "cautions": ["Some of these results are doubtful; see the notes after them."], "at_300_k_w_per_m_k": 1.32, "along_x_y_and_z_at_300_k_w_per_m_k": [1.3, 1.4, 1.26], "by_temperature_w_per_m_k": {"100 K": 0.515, "150 K": 0.808, "200 K": 1.03, "250 K": 1.2, "300 K": 1.32, "400 K": 1.48, "500 K": 1.57, "600 K": 1.63}, "notes_on_the_results": {"cautions": ["In this cell, halving or doubling the Gaussian changes the value at 100 K by 11%."]}}, "dielectric_response": {"method": "Perturbation theory in r²SCAN+rVV10 by our DFT code, on a shifted 2×2×2 mesh, with the ions' part from the harmonic modes at Γ. One soft mode can dominate that part in a cell.", "known_error": "These weren't themselves checked against measurements. In 356 oxide cells both constants were a median 2% above those of a method in VASP, whose static constant erred by about 25% against measured oxides. That one was 1.6 to 1.8 times too high for five of nine films with much La or Zr, and only 0.4 to 0.6 of the four highest measured constants, those of Nb₂O₅, SrTa₂O₆, LaLuO₃ and a bismuth borate.", "electronic_dielectric_constant": 2.74, "static_dielectric_constant": 7.56, "mean_born_charges_e": {"Al": 2.81, "B": 2.24, "O": -1.78}}, "run_times": ["r²SCAN+rVV10 relaxation, perturbation theory with a field and Allen–Feldman sums in our DFT code (100 atoms): 345 s on 16 vCPUs (AMD EPYC)."]}